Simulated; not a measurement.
{"formula": "Ti3Co2Si3", "space_group": "Cmcm", "property": "relaxed structure and formation energy", "method": {"name": "r²SCAN", "program": "dft", "known_error": "On magnetic metals in our tests, it missed measured formation enthalpies by 0.08 eV per atom and volumes by 2% on average. Its competing phases and elements may have used any of our builds. Put on one zero, their energies agreed within 0.13 meV per atom in nine of ten, but about one magnetic run in fifty ended in another state."}, "notes": ["A learned potential took the relaxation's first steps, and DFT finished it. No distortion of lower symmetry was looked for, except any that an order of spins or orbitals brings, so the crystal may be unstable against one.", "The hull is built from a list of measured and predicted phases of these elements, in the same method. Most of those were relaxed by a learned potential and then loosely by DFT, which in a few left the potential's cell as it was.", "In our tests the cohesive energies of 22 transition metals missed by 0.4 eV per atom on average, and a compound carries its elements' errors in proportion.", "The states at the Fermi level are averaged over about 0.1 eV.", "A label such as Ti1 counts that element's sites, in the structure's order.", "The formation energy is relative to ω-Ti (lower in r²SCAN than its usual form), ferromagnetic fcc Co (lower in r²SCAN than its usual form) and diamond Si.", "Our list of phases has no other structure of this formula, so none was compared.", "r²SCAN puts the magnetic metals Cr, Fe and Co too low in energy beside many of their compounds, so one that has been made can seem unstable, most of all where that element is among its competing phases. In our tests, the formation energies of CoSb, Co₂P, Zr₂Co, HfCo₂, FeGe, FeSi and Cr₃Si lay about 0.1 to 0.2 eV per atom above measured ones, but those of Pt's alloys with Cr or Fe (CrPt₃, FePt, FePt₃ and Fe₃Pt) lay about as far below."], "caution": "Some of these results are doubtful; see the notes after them.", "structure": {"cell": {"a": 3.678, "b": 9.596, "c": 12.197}, "sites": [["Ti", "4c", 0, 0.1404, 0.25], ["Ti", "8f", 0, 0.4268, 0.1149], ["Co", "8f", 0, 0.2761, 0.5837], ["Si", "4c", 0, 0.8438, 0.25], ["Si", "8f", 0, 0.1082, 0.0447]], "relaxed_in": "r²SCAN", "before_relaxation": {"source": "a guess, made by putting other elements into another crystal's structure, and relaxing or resizing it with learned potentials", "space_group": "Cmcm", "cell": {"a": 3.679, "b": 9.567, "c": 12.177}, "sites": [["Ti", "4c", 0, 0.1365, 0.25], ["Ti", "8f", 0, 0.4263, 0.1166], ["Co", "8f", 0, 0.277, 0.5811], ["Si", "4c", 0, 0.8398, 0.25], ["Si", "8f", 0, 0.1076, 0.045]]}}, "values": {"formation_energy_eV_per_atom": -0.734, "energy_above_hull_meV_per_atom": 37, "cohesive_energy_eV_per_atom": 5.42, "band_gap_eV": 0.0, "states_at_fermi_level_per_eV_per_atom": 0.63, "unenhanced_sommerfeld_coefficient_mJ_per_K2_per_mol_of_atoms": 1.47, "density_g_per_cm3": 5.33, "volume_Å3_per_atom": 13.45, "magnetic_order": "antiferromagnetic", "kind_of_order_is_decided_in_this_method": true, "net_moment_μB_per_formula_unit": 0.0, "dimensions_of_bonding": 3, "is_polar": false, "nearest_neighbours_Å": {"Co–Si": 2.2, "Ti–Si": 2.52}, "neighbours": {"Ti1": "5 Si (2 at 2.52, 2 at 2.68 and 1 at 2.85 Å), 4 Co at 2.85 Å and 6 Ti (2 at 3.20 and 4 at 3.21 Å)", "Ti2": "6 Si (2 at 2.60, 2 at 2.67 and 2 at 2.70 Å), 4 Co (2 at 2.71, 1 at 2.82 and 1 at 2.88 Å) and 5 Ti at 3.13 to 3.30 Å [1 more Si at 3.18 Å]", "Co": "4 Si (2 at 2.20, 1 at 2.25 and 1 at 2.33 Å), 6 Ti at 2.71 to 2.88 Å and 2 Co at 2.79 Å", "Si1": "2 Co at 2.33 Å (121° apart) and 7 Ti (4 at 2.60, 2 at 2.68 and 1 at 2.85 Å)", "Si2": "3 Co (2 at 2.20 and 1 at 2.25 Å), 1 Si at 2.35 Å and 5 Ti (1 at 2.52, 2 at 2.67 and 2 at 2.70 Å)"}, "lowest_mixture_of_other_formulas": [{"formula": "TiCoSi", "space_group": "Pnma", "share_of_atoms": 0.75, "formation_energy_eV_per_atom": -0.762, "structure_is_from": "the Materials Project"}, {"formula": "TiSi", "space_group": "Pnma", "share_of_atoms": 0.25, "formation_energy_eV_per_atom": -0.796, "structure_is_from": "the Materials Project"}], "energy_above_that_mixture_meV_per_atom": 37}, "notes_on_the_results": {"notes": ["The relaxed crystal is itself among the listed phases, one built by analogy with a form of Hf₃Co₂Si₃.", "DFT often gives a metal weak moments that the real one lacks, so this one's may not be real."]}, "run_times": {"relaxation_and_ground_state": ["The learned potential PET-OMat, first guess at the structure, which DFT may not use (16 atoms): 8 s on 4 vCPUs (AMD EPYC).", "r²SCAN single point, 2 runs (16 atoms): 14 s (40 k-points, spin-polarised) and 21 s (180 k-points, light settings) on 4 vCPUs (Intel Xeon).", "r²SCAN single point, 15 runs (spin-polarised): from 11 s (16 atoms, 180 k-points, light settings) to 99 s (32 atoms, 240 k-points) on 16 vCPUs, summing to 8.5 min.", "r²SCAN relaxation, 2 runs (spin-polarised): 17 s (16 atoms, 160 k-points, 6 steps) and 57 s (32 atoms, 240 k-points, 4 steps) on 16 vCPUs (AMD EPYC).", "r²SCAN single point with band energies (32 atoms, 240 k-points, bands at 117 k-points, spin-polarised): 70 s on 16 vCPUs (AMD EPYC).", "Together these used 3.0 vCPU-hours."]}}